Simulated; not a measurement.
{"formula": "TiRhZn", "space_group": "P4mm", "property": "a calculation that gave no result", "of": {"calculation": "magnetocrystalline anisotropy", "settings": {"functional": "r2SCAN", "self-consistent": false}}, "method": {"name": "magnetocrystalline anisotropy, for the crystal as relaxed in r²SCAN", "program": "dft"}, "notes": ["The remaining notes are on the crystal's structure and ground state.", "r²SCAN can give a metal moments that are too large, or that the real one lacks, and can choose the wrong order."], "caution": "The crystal's structure or ground state is in some doubt; see the notes after the results.", "structure": {"cell": {"a": 2.984, "c": 9.813}, "sites": [["Ti", "1a", 0, 0, 0], ["Ti", "1a", 0, 0, 0.3414], ["Rh", "1b", 0.5, 0.5, 0.1616], ["Rh", "1b", 0.5, 0.5, 0.8495], ["Zn", "1a", 0, 0, 0.686], ["Zn", "1b", 0.5, 0.5, 0.5291]], "relaxed_in": "r²SCAN", "starting_structure": "a calculated one from the Alexandria database"}, "ground_state": {"method": "r²SCAN", "program": "dft", "energy_above_hull_meV_per_atom": 83, "magnetic_order": "antiferromagnetic", "kind_of_order_is_decided_in_this_method": false}, "notes_on_the_results": {"notes": ["The anisotropy is not settled, since the spins' response to spin–orbit coupling could not be solved.", "The remaining notes are on the crystal's structure and ground state.", "Another structure of this formula, one from OQMD in space group P-3m1, lies 57 meV per atom below the crystal.", "The magnetic order is undecided, since the lowest states are too close to rank with confidence."]}, "run_times": {"this_calculation": ["r²SCAN single point with force-theorem magnetic anisotropy, stopped by an error (12 atoms, 242 k-points, spin-polarised): 1.9 min on 16 vCPUs (Intel Xeon)."]}}